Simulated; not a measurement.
{"formula": "Cs2Hg(CO3)2", "space_group": "C2/m", "property": "Bader charges", "method": {"name": "r²SCAN, with Bader's analysis of the density", "program": "our DFT code", "known_error": "In our tests on over 100 crystals, our DFT code's and VASP's mean charges of an element differed by 0.01 e in the median, and by about 0.3 e at most, in perchlorates, where our DFT code's match a calculation with all the electrons."}, "notes": ["Sites are numbered by element in the order of the structure's list, and are given only where an element's atoms differ by 0.05 e or more.", "A Bader charge is not an oxidation state: in a salt it's usually smaller, and in an alloy it also counts how the atoms share the space.", "Our own script averages the atoms' charges, and gives any maximum of the density on a bond between two like atoms of a non-metal or metalloid to those atoms.", "The values leave out spin–orbit coupling.", "The remaining notes are on the crystal's structure and ground state.", "The gap in r²SCAN is typically 20 to 30% too narrow, by our tests."], "structure": {"cell": {"a": 12.066, "b": 5.188, "c": 7.125, "beta": 114.14}, "sites": [["Cs", "4i", 0.1853, 0, 0.6875], ["Hg", "2a", 0, 0, 0], ["C", "4i", 0.4974, 0, 0.2113], ["O", "4i", 0.3838, 0, 0.1137], ["O", "8j", 0.0597, 0.2856, 0.266]], "relaxed_in": "r²SCAN", "starting_structure": "a calculated one from the Alexandria database"}, "values": {"mean_charges_e": {"Cs": 0.9, "Hg": 1.11, "C": 2.31, "O": -1.26}, "charges_of_unlike_sites_e": {"O1": -1.32, "O2": -1.22}, "mean_basin_volumes_Å3": {"Cs": 35.8, "Hg": 22.6, "C": 3.4, "O": 16.3}}, "ground_state": {"method": "r²SCAN", "program": "our DFT code", "energy_above_hull_meV_per_atom": 13, "magnetic_order": "none"}, "notes_on_the_results": {"notes": ["The basins leave out 2% of the cell, where the density is under 0.001 electrons per bohr³."]}, "run_times": {"this_property": ["Our DFT code, r²SCAN single point with Bader charges (11 atoms, 240 k-points): 14 s on 4 vCPUs (AMD EPYC)."]}}